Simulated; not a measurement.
{"formula": "NaP4N7", "space_group": "C2/c", "property": "dielectric response", "method": {"name": "r²SCAN perturbation theory, at 0 K", "program": "dft", "known_error": "In our tests against measurements, in r²SCAN, electronic permittivities of main-group and closed-shell compounds were typically 4% too high (65 crystals), and static ones under 20 were 4% off (85, mostly measured at room temperature)."}, "notes": ["The indices and the reflectance, at normal incidence, hold well below the gap and above the vibrations, and the polarisability is by Clausius and Mossotti's relation. A single permittivity is a mean over directions, and the single index and the reflectance follow from the mean electronic permittivity. The principal indices are listed lowest first, and the birefringence is their spread.", "Tensors have x along a and y in the plane of a and b, and a Born tensor is that of the atom at its site's listed position, with a row for each direction of the field. An element's sites are numbered in the structure's order.", "The listed frequencies are harmonic, at Γ and transverse, with each degenerate set given once. Stability away from Γ wasn't calculated.", "The remaining notes are on the crystal's structure and ground state.", "The gap in r²SCAN is typically 20 to 30% too narrow, by our tests."], "values": {"static_permittivity": 8.45, "electronic_permittivity": 3.94, "ionic_permittivity": 4.51, "refractive_index": 1.98, "principal_refractive_indices": [1.951, 1.992, 2.01], "birefringence": 0.059, "reflectance_below_the_gap": 0.109, "electronic_polarisability_Å3_per_formula_unit": 15.6, "static_permittivity_tensor": [[8.16, 0, 0.31], [0, 8.65, 0], [0.31, 0, 8.53]], "electronic_permittivity_tensor": [[3.81, 0, 0.02], [0, 4.04, 0], [0.02, 0, 3.96]], "born_charges_e": [{"site": "Na", "mean": 1.18, "tensor": [[1.22, 0, 0.03], [0, 1.15, 0], [0.08, 0, 1.16]]}, {"site": "P1", "mean": 4.11, "tensor": [[4.49, -0.61, 0], [0.17, 4.19, 0.49], [0.09, -0.66, 3.65]]}, {"site": "P2", "mean": 3.98, "tensor": [[3.13, -0.99, 0.01], [-0.29, 4.43, -0.78], [-0.08, 0.43, 4.39]]}, {"site": "N1", "mean": -2.59, "tensor": [[-4.49, 0, -0.38], [0, -1.69, 0], [-0.45, 0, -1.59]]}, {"site": "N2", "mean": -2.37, "tensor": [[-1.73, -0.08, 0.36], [-0.12, -2.12, 0.95], [0.38, 0.97, -3.27]]}, {"site": "N3", "mean": -2.48, "tensor": [[-1.53, 1.03, -0.04], [0.5, -4.27, 0.01], [-0.05, 0.2, -1.66]]}, {"site": "N4", "mean": -2.53, "tensor": [[-2.72, 0.58, -0.16], [0.55, -1.97, -0.62], [-0.15, -0.69, -2.9]]}], "infrared_active_frequencies_cm-1": [163, 169, 177, 197, 244, 273, 337, 358, 390, 392, 393, 424, 450, 478, 488, 515, 531, 575, 681, 694, 701, 812, 822, 849, 851, 865, 870, 960, 1125, 1178, 1266, 1288, 1385], "permittivity_that_each_adds": [0.31, 0.41, 0.28, 0.03, 0.02, 0.02, 0.02, 0.0, 0.14, 0.22, 0.15, 0.0, 0.01, 0.08, 0.03, 0.29, 0.09, 0.47, 0.02, 0.02, 0.25, 0.05, 0.04, 0.37, 0.02, 0.01, 0.39, 0.1, 0.22, 0.17, 0.16, 0.09, 0.03], "other_optical_frequencies_cm-1": [137, 147, 169, 179, 183, 198, 253, 262, 268, 341, 348, 357, 377, 424, 454, 469, 477, 501, 520, 542, 549, 688, 715, 763, 775, 823, 860, 863, 869, 967, 972, 1124, 1167, 1255, 1290, 1309], "highest_polar_longitudinal_frequency_cm-1": 1427}, "structure": {"cell": {"a": 12.333, "b": 8.525, "c": 5.146, "beta": 102.67}, "sites": [["Na", "4e", 0, 0.2069, 0.25], ["P", "8f", 0.1225, 0.4188, 0.7864], ["P", "8f", 0.1724, 0.0771, 0.8015], ["N", "4e", 0, 0.521, 0.25], ["N", "8f", 0.1303, 0.0488, 0.07], ["N", "8f", 0.1425, 0.2491, 0.6881], ["N", "8f", 0.1845, 0.4515, 0.1081]], "relaxed_in": "r²SCAN", "starting_structure": "a calculated one from the Materials Project"}, "ground_state": {"method": "r²SCAN", "program": "dft", "energy_above_hull_meV_per_atom": 0, "magnetic_order": "none"}, "notes_on_the_results": {"notes": ["Of the 4.51 that the ions add to the mean permittivity, 0.47 comes from the vibration at 575 cm⁻¹ (kinetic energy 60% N and 40% P), 0.41 from that at 169 cm⁻¹ (87% Na) and 0.39 from that at 870 cm⁻¹ (79% N and 21% P). The lowest vibration that adds 0.1 or more is at 163 cm⁻¹ (83% Na and 11% N), and adds 0.31. The polar vibrations' mean frequency, weighted by what each adds and taken over inverse squares, is 314 cm⁻¹.", "The lowest optical vibration's kinetic energy is 58% Na, 22% N and 21% P, and the highest one's 84% N and 16% P.", "The structure's symmetry forbids piezoelectricity."]}, "run_times": {"this_property": ["r²SCAN DFPT Γ-point phonons, permittivity and Born charges with their ground state (24 atoms, 36 k-points, further k-points of its own for the field's response): 37 s on 16 vCPUs (AMD EPYC)."]}}